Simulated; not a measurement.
{"formula": "C14H16N6NiO4S2", "space_group": "P-1", "property": "electric field gradients and quadrupole couplings", "method": {"name": "r²SCAN+rVV10", "program": "our DFT code", "known_error": "In our tests on 74 crystals, none a known magnet or with a U, 83 quadrupole couplings lay typically 10% from the measured ones, but small ones can be far off, and in four salts with nearly degenerate d orbitals Fe's Mössbauer splittings were mostly 1.6 to 3 times too large."}, "notes": ["The gradients are for atoms at rest. Vzz is the tensor's principal value of largest size. A coupling is the size of eQVzz/h, for the isotope's tabulated quadrupole moment Q (Stone, IAEA, INDC(NDS)-0833, 2021). A site's number counts its element's sites in the structure's order.", "The gradient at Ni is less sure than the known error says. In our repeats of gradients over 0.3 × 10²¹ V/m² that passed our other checks, our DFT code's and VASP's sizes differed by over a quarter at 17 of 48 sites of Ni and 12 of 44 of Ir, against 4% of all others.", "The gradients are those of the magnetic state, whose order, uneven filling of the orbitals or slight distortion can give a site a gradient or an asymmetry that the structure's symmetry forbids. Where it makes a site's atoms differ, the largest is given. An NQR line leaves out the hyperfine field of that order, which would split it.", "Our tests had no ²H, and no ¹⁴N in a molecule. Where water or a CH₃, NH₃ or NH₄ group turns, a measured coupling is an average, and can be far smaller.", "The remaining notes are on the crystal's structure and ground state.", "Without a U, the gap in r²SCAN+rVV10 of a compound with moments on an open d shell can be several times too narrow.", "r²SCAN+rVV10 can choose the wrong magnetic order, or give one to a crystal that really has none."], "caution": "The crystal's structure or ground state is in some doubt; see the notes after the results.", "structure": {"cell": {"a": 7.439, "b": 7.864, "c": 8.833, "alpha": 73.93, "beta": 70.65, "gamma": 66.05}, "sites": [["Ni", "1a", 0, 0, 0], ["C", "2i", 0.0041, 0.2522, 0.3757], ["C", "2i", 0.0454, 0.1784, 0.2369], ["C", "2i", 0.1533, 0.3156, 0.4021], ["C", "2i", 0.1753, 0.7444, 0.5059], ["C", "2i", 0.2552, 0.8785, 0.676], ["C", "2i", 0.3084, 0.8082, 0.5332], ["C", "2i", 0.4268, 0.7692, 0.0693], ["O", "2i", 0.044, 0.2477, 0.8635], ["O", "2i", 0.168, 0.3039, 0.5406], ["N", "2i", 0.0803, 0.8873, 0.7882], ["N", "2i", 0.274, 0.3795, 0.269], ["N", "2i", 0.2907, 0.8838, 0.0185], ["H", "2i", 0.0678, 0.2599, 0.7453], ["H", "2i", 0.187, 0.165, 0.1444], ["H", "2i", 0.1616, 0.2655, 0.874], ["H", "2i", 0.2092, 0.6918, 0.3948], ["H", "2i", 0.248, 0.4123, 0.157], ["H", "2i", 0.354, 0.9299, 0.7033], ["H", "2i", 0.3804, 0.4219, 0.2796], ["H", "2i", 0.4526, 0.8019, 0.4463], ["S", "2i", 0.3854, 0.3941, 0.8605]], "relaxed_in": "r²SCAN+rVV10", "starting_structure": "a measured one from the Crystallography Open Database"}, "values": {"sites": {"Ni": {"Vzz_1e21_V_per_m2": 3.05, "asymmetry": 0.19, "isotope": "61Ni", "quadrupole_coupling_size_MHz": 11.9, "highest_NQR_line_MHz": 6.0}, "C1": {"Vzz_1e21_V_per_m2": 2.3, "asymmetry": 0.48}, "C2": {"Vzz_1e21_V_per_m2": 3.12, "asymmetry": 0.72}, "C3": {"Vzz_1e21_V_per_m2": 3.53, "asymmetry": 0.3}, "C4": {"Vzz_1e21_V_per_m2": 4.06, "asymmetry": 0.08}, "C5": {"Vzz_1e21_V_per_m2": 3.31, "asymmetry": 0.74}, "C6": {"Vzz_1e21_V_per_m2": 3.06, "asymmetry": 0.07}, "C7": {"Vzz_1e21_V_per_m2": -3.17, "asymmetry": 0.07}, "O1": {"Vzz_1e21_V_per_m2": -13.1, "asymmetry": 0.73, "isotope": "17O", "quadrupole_coupling_size_MHz": 8.1, "highest_NQR_line_MHz": 2.24}, "O2": {"Vzz_1e21_V_per_m2": -13.9, "asymmetry": 0.49, "isotope": "17O", "quadrupole_coupling_size_MHz": 8.58, "highest_NQR_line_MHz": 2.47}, "N1": {"Vzz_1e21_V_per_m2": -7.04, "asymmetry": 0.21, "Vzz_axis": "at 59° to its shortest bond (to C)", "isotope": "14N", "quadrupole_coupling_size_MHz": 3.48, "highest_NQR_line_MHz": 2.79}, "N2": {"Vzz_1e21_V_per_m2": -6.72, "asymmetry": 0.23, "Vzz_axis": "at 86° to the line to its nearest atom, an H", "isotope": "14N", "quadrupole_coupling_size_MHz": 3.32, "highest_NQR_line_MHz": 2.68}, "N3": {"Vzz_1e21_V_per_m2": -3.24, "asymmetry": 0.17, "Vzz_axis": "towards a neighbouring C", "isotope": "14N", "quadrupole_coupling_size_MHz": 1.6, "highest_NQR_line_MHz": 1.27}, "H1": {"Vzz_1e21_V_per_m2": 3.29, "asymmetry": 0.12, "isotope": "2H", "quadrupole_coupling_size_MHz": 0.227, "highest_NQR_line_MHz": 0.178}, "H2": {"Vzz_1e21_V_per_m2": 2.75, "asymmetry": 0.08, "isotope": "2H", "quadrupole_coupling_size_MHz": 0.19, "highest_NQR_line_MHz": 0.146}, "H3": {"Vzz_1e21_V_per_m2": 3.68, "asymmetry": 0.12, "isotope": "2H", "quadrupole_coupling_size_MHz": 0.254, "highest_NQR_line_MHz": 0.198}, "H4": {"Vzz_1e21_V_per_m2": 2.86, "asymmetry": 0.03, "isotope": "2H", "quadrupole_coupling_size_MHz": 0.197, "highest_NQR_line_MHz": 0.149}, "H5": {"Vzz_1e21_V_per_m2": 3.42, "asymmetry": 0.18, "isotope": "2H", "quadrupole_coupling_size_MHz": 0.237, "highest_NQR_line_MHz": 0.188}, "H6": {"Vzz_1e21_V_per_m2": 2.8, "asymmetry": 0.07, "isotope": "2H", "quadrupole_coupling_size_MHz": 0.194, "highest_NQR_line_MHz": 0.149}, "H7": {"Vzz_1e21_V_per_m2": 3.47, "asymmetry": 0.14, "isotope": "2H", "quadrupole_coupling_size_MHz": 0.24, "highest_NQR_line_MHz": 0.188}, "H8": {"Vzz_1e21_V_per_m2": 2.8, "asymmetry": 0.05, "isotope": "2H", "quadrupole_coupling_size_MHz": 0.193, "highest_NQR_line_MHz": 0.148}, "S": {"Vzz_1e21_V_per_m2": 21.7, "asymmetry": 0.09, "isotope": "33S", "quadrupole_coupling_size_MHz": 36.5, "highest_NQR_line_MHz": 18.3}}}, "ground_state": {"method": "r²SCAN+rVV10", "program": "our DFT code", "energy_above_hull_meV_per_atom": 182, "magnetic_order": "ferromagnetic", "kind_of_order_is_decided_in_this_method": false}, "notes_on_the_results": {"notes": ["By Löwdin's projections, N1's p orbital along the axis of Vzz holds 1.56 electrons, and the two across it 1.18 each on average; N2's p orbital along the axis of Vzz holds 1.63 electrons, and the two across it 1.29 each on average; N3's p orbital along the axis of Vzz holds 1.44 electrons, and the two across it 1.26 each on average. These counts move charge from anions to cations, so they compare only between sites with like neighbours, and to about 0.03 electron. In our tests such counts followed large changes of a gradient, but not always those of about 10%.", "The remaining notes are on the crystal's structure and ground state.", "Its volume ends 8% smaller than in the measured structure from which it began. The calculation leaves out thermal and zero-point expansion.", "The magnetic order is undecided, since the lowest states are too close to rank with confidence. The spins lie 7.4 Å or more apart and hardly couple, so they would be paramagnetic at all but the lowest temperatures."]}, "run_times": {"this_property": ["Our DFT code, r²SCAN+rVV10 single point with electric field gradients (43 atoms, 100 k-points, spin-polarised): 59 s on 16 vCPUs (AMD EPYC).", "Our DFT code, r²SCAN+rVV10 single point (43 atoms, 100 k-points, spin-polarised): 70 s on 16 vCPUs (AMD EPYC).", "Together these used 34 vCPU-minutes."]}}